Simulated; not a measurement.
{"formula": "CuAsSe", "space_group": "Pbcn", "property": "pair of antisites", "of": {"defect": "As and Cu on each other's sites", "charge": 0}, "method": {"name": "r²SCAN supercell, relaxed in a fixed cell", "program": "dft", "known_error": "It wasn't checked against measurement; in our tests larger cells changed it by up to 0.52 eV, and may change it by more where the two atoms aren't neighbours or leave their sites."}, "notes": ["Two nearby atoms of unlike elements, from among As and Cu, were exchanged in a supercell of 144 atoms that repeats every 13.6 Å, and all atoms were relaxed in the fixed cell.", "This functional tends to spread holes that may really be localised, with a distortion and a deep level, and no starting structure was made to localise a single one.", "Only the neutral defect was calculated, though in a crystal with a gap a charged one may cost less.", "An element's sites are numbered in the order in which the structure lists them.", "The remaining notes are on the crystal's structure and ground state.", "r²SCAN puts Cu's and Ag's filled d levels too high, so such a compound's gap is typically 0.6 to 1.1 eV too narrow, and can close."], "structure": {"cell": {"a": 11.785, "b": 6.786, "c": 19.265}, "sites": [["Cu", "8d", 0.1674, 0.1843, 0.1396], ["Cu", "8d", 0.1684, 0.4759, 0.3056], ["Cu", "8d", 0.1699, 0.1426, 0.4714], ["As", "8d", 0.015, 0.0024, 0.684], ["As", "8d", 0.016, 0.3511, 0.8539], ["As", "8d", 0.0167, 0.3225, 0.5169], ["Se", "8d", 0.1656, 0.1434, 0.3471], ["Se", "8d", 0.1661, 0.4819, 0.6814], ["Se", "8d", 0.1665, 0.1874, 0.0152]], "relaxed_in": "r²SCAN", "starting_structure": "a measured one from the Crystallography Open Database"}, "values": {"energy_to_exchange_two_nearby_atoms_eV": 1.22}, "ground_state": {"method": "r²SCAN", "program": "dft", "energy_above_hull_meV_per_atom": 0, "magnetic_order": "none"}, "notes_on_the_results": {"notes": ["The cheapest pair is As2–Cu2 (2.34 Å), whose exchange takes 1.22 eV.", "The mean distance to the atoms that were nearest to each site goes from 2.45 to 2.38 Å with Cu on As2's site (3 As and 1 Se) and from 2.39 to 2.54 Å with As on Cu2's site (1 Cu and 3 Se, which end at 2.34 to 2.74 Å).", "The crystal's gap in r²SCAN is 0.08 eV, and the swap leaves 2.0 holes in the valence band or near it. Electrons or holes crowd the band of so small a cell, and an estimate of that, 0.25 eV, has been taken off the energy. Even so, the swap's energy can lie 0.5 eV from a lone one's.", "A learned potential (PET-OMat) gave DFT its first guesses, and found no other low minimum by pushing the atoms around this pair, leaving aside any in which it goes back. Also relaxed: As3–Cu3 (2.35 Å), 0.17 eV higher; As1–Cu1 (2.36 Å), 0.24 eV higher; As1–Cu2 (4.09 Å), 0.64 eV higher; As2–Cu1 (3.82 Å), 0.99 eV higher; As1–Cu2 (3.90 Å), 1.07 eV higher; As2–Cu1 (4.23 Å), 1.09 eV higher; As3–Cu1 (3.83 Å), 1.14 eV higher; As2–Cu1 (4.12 Å), 1.16 eV higher; As3–Cu2 (4.28 Å), 1.21 eV higher; As1–Cu2 (4.15 Å), 1.22 eV higher; As1–Cu2 (4.39 Å), 1.33 eV higher; As1–Cu3 (3.83 Å), 1.34 eV higher; and 1 more. Further pairs were relaxed only with that potential, which puts As2–Cu3 (4.43 Å), As2–Cu3 (4.34 Å), As2–Cu3 (4.50 Å) and 2 more higher, though it can misrank them."]}, "run_times": {"this_property": ["Choice of a supercell: 1 s on 16 vCPUs (AMD EPYC).", "The learned potential PET-OMat, relaxations of a supercell with an antisite pair (144 atoms, 19 defect positions): 2.1 min on 16 vCPUs (AMD EPYC).", "r²SCAN relaxation in a fixed cell, 11 runs (144 atoms, 8 k-points): from 11 s (7 steps) to 23 s (18 steps) on one H100 GPU, summing to 2.7 min.", "r²SCAN relaxation in a fixed cell, 5 runs (144 atoms, 8 k-points): from 4.3 min (5 steps) to 18 min (14 steps) on 16 vCPUs, summing to 47 min.", "r²SCAN single point, 13 runs (144 atoms): from 4.0 min to 24 min (both of those: 8 k-points, spin-polarised) on 16 vCPUs, summing to 2.1 h.", "r²SCAN single point, 15 runs (144 atoms, 8 k-points, spin-polarised): 12 to 18 s each on one H100 GPU, summing to 3.4 min.", "r²SCAN single point (72 atoms, 16 k-points): 2.2 min on 4 vCPUs (AMD EPYC 9R45).", "r²SCAN single point (72 atoms, 96 k-points): 6 s on one H100 GPU.", "Together these used 46 vCPU-hours and 6.2 min of an H100.", "Its runs, timed or not, include those on the perfect crystal."]}}